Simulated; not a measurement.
{"formula": "V2F7", "space_group": "P2_1", "property": "orbital make-up of the electronic states", "method": {"name": "r²SCAN+U (U = 1 eV on V), with Löwdin's projections of the states", "program": "our DFT code", "known_error": "In our tests on eleven compounds of Cr to Ni, VASP's U, which acts on other orbitals than our DFT code's, gave the d states 1 to 9 points more of the valence edge, in one made the lowest empty state another band's, and moved the d states' centre up by up to 0.4 eV and the anion's p down by up to 0.6 in the five where those were compared, while another choice of orbitals often changes a share by 10 to 60% of itself."}, "notes": ["Our DFT code projects the states on free atoms' orbitals, made orthogonal by Löwdin's method, and our own script averages over energy, so counts and shares are approximate.", "A shell's centre is the mean energy of the middle 80% of its filled states, over all its element's atoms, and its marks are the means around their 10% and 90% points. Its count includes its share of the bonds, so a formally empty shell has one too.", "What a shell has below the lowest energy that is counted, as in the 2s bands of N, O and F, is left out, so its count can be short.", "Energies are from the valence-band top, and states are counted down to −12 eV. A shell may have gaps between its marks, so its centre is a mean and needn't be a level. Weight in a distant band can pull a mark far out, and the centre too.", "The U lowers the filled states of the shell that it acts on and raises the empty ones, so these figures depend on its size.", "The shares of the highest filled and the lowest empty state are means over any states that are degenerate with them. Those within 0.3 eV can differ, since a flatter band nearby can outweigh that state.", "The rest of the states lies in shells that aren't named, such as most elements' outer s, or in no orbital, as between the atoms. Most metals' empty p shells aren't projected on, so their neighbours' counts and shares take in part of that weight.", "The remaining notes are on the crystal's structure and ground state.", "In our tests on five chlorides and bromides, the gap in r²SCAN with a U was up to 1.5 eV too narrow. We have tested no fluoride, whose gap may be several eV too narrow.", "r²SCAN+U can choose the wrong magnetic order, or give one to a crystal that really has none."], "caution": "The crystal's structure or ground state is in some doubt; see the notes after the results.", "structure": {"cell": {"a": 7.679, "b": 4.674, "c": 14.32, "beta": 97.37}, "sites": [["V", "2a", 0.082, -0.0031, 0.0995], ["V", "2a", 0.1964, 0.4995, 0.2909], ["V", "2a", 0.3154, -0.0061, 0.4828], ["V", "2a", 0.3295, 0.5, 0.9624], ["F", "2a", -0.0102, 0.1926, 0.694], ["F", "2a", 0.0603, 0.2343, 0.2113], ["F", "2a", 0.1006, 0.7356, 0.9847], ["F", "2a", 0.1318, 0.2986, 0.8883], ["F", "2a", 0.1795, 0.2641, 0.3997], ["F", "2a", 0.2155, 0.7322, 0.1777], ["F", "2a", 0.135, 0.7821, 0.4932], ["F", "2a", 0.2556, 0.2435, 0.0642], ["F", "2a", 0.3364, 0.7829, 0.3671], ["F", "2a", 0.3879, 0.3333, 0.2693], ["F", "2a", 0.3168, 0.2109, 0.5786], ["F", "2a", 0.3632, 0.712, 0.8649], ["F", "2a", 0.5264, 0.2186, 0.455], ["F", "2a", 0.4774, 0.7265, 0.051]], "relaxed_in": "r²SCAN+U (U = 1 eV on V)", "starting_structure": "a calculated one from the Materials Project"}, "values": {"filled_shells": {"V 3d": {"electrons_per_atom": 2.8, "centre_eV": -4.12, "lower_mark_eV": -7.4, "upper_mark_eV": -0.5}, "F 2p": {"electrons_per_atom": 5.5, "centre_eV": -5.46, "lower_mark_eV": -7.2, "upper_mark_eV": -4.0}}, "shares_within_0.3_eV_of_the_valence_band_top_percent": {"V 3d": 76, "F 2p": 23, "the rest": 1}, "shares_within_0.3_eV_of_the_conduction_band_bottom_percent": {"V 3d": 78, "F 2p": 20, "the rest": 2}, "shares_of_the_highest_filled_state_percent": {"V 3d": 76, "F 2p": 23, "the rest": 1}, "shares_of_the_lowest_empty_state_percent": {"V 3d": 80, "F 2p": 18, "the rest": 2}}, "ground_state": {"method": "r²SCAN+U", "program": "our DFT code", "energy_above_hull_meV_per_atom": 66, "magnetic_order": "antiferromagnetic"}, "notes_on_the_results": {"notes": ["The remaining notes are on the crystal's structure and ground state.", "The crystal's relaxation moved far from the starting structure.", "Another structure of this formula, one from the Materials Project in space group Imma, lies 60 meV per atom below the crystal.", "The electrons with a U may settle in several states, and this is the lowest that a search found in this cell."]}, "run_times": {"this_property": ["Our DFT code, r²SCAN+U single point with density of states (72 atoms, 54 k-points, 192-point k-mesh for the density of states, spin-polarised): 78 min on 16 vCPUs (Intel Xeon)."]}}